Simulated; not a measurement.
{"formula": "Rh2Te", "space_group": "Pnma", "property": "orbital make-up of the electronic states", "method": {"name": "r²SCAN, with Löwdin's projections of the states", "program": "our DFT code", "known_error": "In our tests on 61 crystals, our DFT code and VASP agreed within 0.05 eV on a centre and 1 point on a share nine times in ten, but another choice of orbitals often changes a share by 10 to 60% of itself, and typically moves a centre by 0.1 eV, or by 0.3 for an early metal's d and 0.7 for a metal's p."}, "notes": ["Our DFT code projects the states on free atoms' orbitals, made orthogonal by Löwdin's method, and our own script averages over energy, so counts and shares are approximate.", "A shell's centre is the mean energy of the middle 80% of its filled states, over all its element's atoms, and its marks are the means around their 10% and 90% points. Its count includes its share of the bonds, so a formally empty shell has one too.", "Energies are from the Fermi level, and states are counted down to −12 eV, or −17 for Te 5s and Te 5p. A shell may have gaps between its marks, so its centre is a mean and needn't be a level. Weight in a distant band can pull a mark far out, and the centre too.", "Densities of states are of both spins, and are converged to about 5%, except beside narrow peaks and in dips. Those at the Fermi level are averaged over about 0.1 eV, so beside a steep edge they take in its tail.", "The rest of the states lies in shells that aren't named, such as most elements' outer s, or in no orbital, as between the atoms. Most metals' empty p shells aren't projected on, so their neighbours' counts and shares take in part of that weight.", "These states are calculated without spin–orbit coupling, which would split Te 5p."], "values": {"filled_shells": {"Rh 4d": {"electrons_per_atom": 8.5, "centre_eV": -2.37, "lower_mark_eV": -5.1, "upper_mark_eV": -0.7}, "Te 5s": {"electrons_per_atom": 1.6, "centre_eV": -13.35, "lower_mark_eV": -13.9, "upper_mark_eV": -9.7}, "Te 5p": {"electrons_per_atom": 3.8, "centre_eV": -5.73, "lower_mark_eV": -7.1, "upper_mark_eV": -2.6}}, "states_at_the_fermi_level_per_eV_per_atom": 0.26, "mean_states_per_eV_per_atom_in_ranges_from_the_fermi_level": {"−1.5 to 0 eV": 1.17, "−0.3 to 0 eV": 0.52, "0 to 0.3 eV": 0.15, "0 to 1.5 eV": 0.46}, "shares_at_the_fermi_level_percent": {"Rh 4d": 73, "Te 5p": 18, "Te 5s": 3, "the rest": 6}, "states_at_the_fermi_level_per_eV_per_atom_of_its_element": {"Rh 4d": 0.29, "Te 5s": 0.021, "Te 5p": 0.15}}, "structure": {"cell": {"a": 6.726, "b": 3.835, "c": 7.836}, "sites": [["Rh", "4c", 0.0359, 0.25, 0.1552], ["Rh", "4c", 0.1302, 0.25, 0.5767], ["Te", "4c", 0.2471, 0.25, 0.8783]], "relaxed_in": "r²SCAN", "starting_structure": "a calculated one from the Alexandria database"}, "ground_state": {"method": "r²SCAN", "program": "our DFT code", "energy_above_hull_meV_per_atom": 88, "magnetic_order": "none"}, "notes_on_the_results": {"notes": ["Within 1.5 eV of the Fermi level the density of states, per eV and atom and averaged over about 0.1 eV, is highest (2.04) at −0.95 eV. It stays above half of that from −1.08 to −0.43 eV. Within 1.5 eV of the Fermi level it is lowest (0.14) at +0.20 eV."]}, "run_times": {"this_property": ["Our DFT code, r²SCAN single point with density of states (12 atoms, 270 k-points, 1,530-point k-mesh for the density of states): 30 s on 16 vCPUs (AMD EPYC)."]}}